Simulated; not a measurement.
{"material": "amorphous SiO₂/largely crystalline HfO₂ with an oxide layer of 50% Ga and 50% Po", "family": "dipole layers between amorphous silica and largely crystalline hafnia", "design": {"dopant": "Ga", "codopant": "Po", "share": 50}, "added_cations_1e14_per_cm2": {"Ga": 3.63, "Po": 3.63}, "method": "Learned potentials made this structure. NEP89 quenched the two films, and PET-MAD relaxed them, and then, with every mass set to 25 u, melted the middle of the stack at 5000 K, held it at 3200 K for 4.5 ps, cooled it to 1400 K in 9 ps and then to 100 K, and relaxed it. r²SCAN at 500 eV (PAW, Γ point, dipole correction) then relaxed it for up to 12 steps, towards 0.12 eV/Å. Atoms tagged 0 stayed where the potentials put them, and those tagged 2 moved as one body. The undoped stacks' and crystalline oxides' values were calculated beforehand in the DFT code, with the same PAW files. A threshold shift is the vacuum step of a blank, which is the same stack with a layer of HfO₂, less this stack's.", "check_against_measurements": "This method missed its check: for six elements, differences between mean shifts were 0.32 V off, where 0.25 was allowed and predicting no change gives 0.44. That supports a large change's direction, and not its size. The other quantities are unchecked. No measured shift was compared for Ga. No measured shift was compared for Po.", "limits": "There is no silicon channel, gate metal or fixed charge, and the layer was put at the interface by hand. The potentials have no explicit long-range electrostatics. PET-MAD's energies favour large dipoles more than r²SCAN's do, so it probably exaggerates differences between layers. The slab's free faces can set its gap. The melt's height is fixed by an assumed volume for each oxide, which the added thickness mostly repeats.", "note": "This is one small glass. Its step scatters from glass to glass by 0.6 to 1.2 V, depending on the layer, so only the mean of many is a prediction. A state's shares are as the DFT code divides it among the atoms, and another division would give other shares.", "zero_of_the_shifts": "The blank only adds HfO₂ to HfO₂, which should shift nothing, yet its vacuum step lies 0.26 ± 0.05 V from that of the stack with no layer, for an unknown cause. So the zero of these shifts is unsure by about that much, and those from the blank were mostly more negative than the measured ones.", "threshold_shift_of_all_cells_V": {"mean": -0.516, "standard_error": 0.066, "cells": 127, "mean_from_the_stack_with_no_layer": -0.252}, "r2SCAN": {"vacuum_step_hafnia_less_silica_eV": -1.107, "slab_gap_eV": 3.537, "highest_filled_state_shares": {"O": 0.92, "Si": 0.0, "Hf": 0.03, "Po": 0.03, "Ga": 0.02}, "lowest_empty_state_shares": {"O": 0.47, "Si": 0.04, "Hf": 0.0, "Po": 0.49, "Ga": 0.0}, "threshold_shift_V": -0.67, "largest_force_left_eV_per_angstrom": 0.097, "dopants": {"Ga": {"effective_coordination_number": 3.95, "oxygen_bond_angstrom": 1.868, "share_of_its_oxygens_on_Si": 0.27, "share_of_its_oxygens_on_Hf": 0.6}, "Po": {"effective_coordination_number": 3.85, "oxygen_bond_angstrom": 2.097, "share_of_its_oxygens_on_Si": 0.38, "share_of_its_oxygens_on_Hf": 0.44}}, "Si_O_Si_bridges": 41, "oxygens_on_one_Si": 14, "O_O_bonds": 0}, "structure_from_the_learned_potentials": {"cell_angstrom": [10.5, 10.5, 30.0], "elements": "O O Si O Si Si Si O O O O Si O O O O O O O Si O Si O Si O Si Si O O Si O Si O O O O O Si O O Si O Si Si O O Si O O O O Si Si O O O Si O Si O O O O O O O O Si O Si Si O O O O O Hf O O Hf Hf Hf O O Hf O O O O O Hf O O Hf Hf Hf Hf O O O O O Hf O Hf O O O Hf O O O O O O O Hf Hf Hf Hf Hf O Hf Hf O O O O O O Hf O O Hf O O O Hf O O Hf O O O O O O Po O O O O Po Po Ga O Po O O O O Ga O Ga Ga O", "tags": "1010111001001001011010101001001001000011101110100000010011100111011000101121211111112112222112121211112112212112222211111121211111112111122111111111111111111111111111", "positions_angstrom": [[3.488, 1.258, 10.235], [4.858, 1.587, 7.882], [3.383, 7.937, 10.222], [4.294, 5.002, 6.96], [0.291, 3.401, 11.794], [2.904, 1.779, 11.658], [3.278, 4.635, 17.838], [9.667, 4.363, 6.364], [8.791, 8.791, 8.508], [1.378, 2.248, 11.503], [9.619, 6.216, 8.028], [8.195, 3.984, 6.985], [3.902, 2.965, 12.09], [8.882, 0.385, 5.413], [7.023, 5.058, 6.629], [9.756, 3.299, 10.572], [2.601, 3.229, 6.149], [4.416, 7.346, 13.769], [5.144, 5.167, 11.276], [2.325, 1.642, 6.249], [2.137, 8.946, 10.417], [7.65, 1.052, 6.259], [6.779, 8.042, 15.776], [9.894, 7.629, 8.764], [6.501, 8.952, 13.049], [5.708, 5.776, 7.217], [1.197, 8.036, 6.488], [7.766, 4.852, 15.474], [0.794, 8.129, 8.086], [0.125, 5.529, 6.934], [6.819, 9.985, 10.712], [8.999, 10.402, 8.514], [2.305, 1.253, 7.852], [3.118, 5.241, 13.047], [0.942, 1.291, 5.507], [7.701, 0.554, 7.811], [5.988, 5.991, 8.805], [3.509, 1.893, 8.759], [9.644, 8.554, 13.505], [6.806, 7.266, 10.956], [4.503, 4.392, 12.544], [0.524, 9.231, 5.636], [6.176, 8.679, 11.472], [2.638, 0.622, 14.435], [1.025, 4.823, 11.58], [8.339, 3.732, 8.582], [2.046, 5.962, 11.978], [3.242, 3.494, 8.769], [4.696, 9.592, 7.325], [5.389, 7.23, 6.555], [7.774, 2.646, 6.206], [4.857, 0.524, 6.624], [4.173, 8.086, 7.233], [1.277, 7.264, 12.61], [3.883, 7.493, 8.727], [3.593, 0.827, 5.64], [8.238, 3.442, 10.134], [10.095, 6.092, 19.554], [6.336, 5.824, 10.39], [1.544, 5.079, 7.594], [6.196, 0.616, 5.726], [9.999, 3.226, 13.182], [9.055, 10.031, 15.778], [10.069, 7.501, 10.383], [0.556, 6.672, 5.868], [9.196, 0.347, 10.058], [2.905, 6.474, 10.74], [10.387, 0.167, 5.993], [2.803, 8.039, 6.372], [2.924, 4.26, 7.364], [7.924, 0.617, 11.095], [10.269, 0.291, 7.604], [4.993, 2.742, 21.333], [8.505, 1.032, 21.815], [6.1, 4.474, 22.763], [1.421, 10.101, 14.743], [1.826, 6.22, 23.74], [4.995, 6.162, 21.144], [4.472, 4.383, 18.958], [1.637, 6.409, 19.995], [9.164, 8.131, 19.782], [7.683, 6.53, 16.734], [7.567, 4.799, 10.716], [8.497, 7.859, 21.747], [9.511, 0.972, 23.518], [2.304, 9.311, 18.054], [2.159, 4.468, 20.432], [6.099, 0.973, 22.77], [8.297, 2.721, 23.864], [3.155, 7.972, 23.701], [6.988, 6.226, 22.145], [8.078, 8.125, 18.075], [1.395, 6.602, 15.056], [1.826, 9.717, 23.743], [4.087, 8.015, 21.875], [6.989, 2.723, 22.145], [1.667, 2.552, 19.876], [8.295, 6.216, 23.86], [2.237, 3.314, 17.922], [10.182, 3.017, 19.404], [6.717, 10.488, 15.141], [6.042, 2.48, 16.63], [9.513, 4.472, 23.505], [7.881, 9.796, 20.217], [8.153, 3.033, 16.687], [3.151, 0.97, 23.691], [0.074, 2.714, 22.801], [7.797, 2.419, 14.692], [6.989, 9.724, 22.148], [5.086, 9.722, 21.262], [2.605, 6.363, 21.892], [8.294, 9.718, 23.871], [0.073, 6.219, 22.804], [0.073, 9.718, 22.813], [6.098, 7.974, 22.772], [0.786, 4.467, 24.578], [3.914, 4.399, 21.792], [4.066, 0.96, 21.815], [4.162, 8.365, 18.032], [8.821, 4.471, 19.729], [7.403, 9.862, 17.138], [7.863, 4.666, 17.954], [9.511, 7.972, 23.513], [3.262, 6.31, 15.047], [3.153, 4.474, 23.69], [3.28, 7.975, 19.951], [3.02, 0.978, 19.95], [2.602, 9.696, 21.865], [0.495, 0.932, 20.456], [10.12, 9.706, 18.847], [5.226, 8.805, 14.752], [7.327, 6.028, 20.118], [0.786, 0.972, 24.587], [9.024, 1.082, 19.774], [0.65, 8.145, 20.509], [9.416, 7.043, 16.124], [9.331, 5.881, 13.345], [1.825, 2.719, 23.738], [0.784, 7.966, 24.585], [5.501, 9.743, 17.705], [1.648, 9.823, 19.89], [0.849, 0.934, 17.329], [8.544, 4.548, 21.775], [2.56, 2.612, 21.875], [3.741, 4.827, 16.309], [7.67, 2.724, 20.183], [4.612, 8.594, 11.053], [8.165, 4.294, 13.501], [2.859, 0.637, 12.797], [2.377, 2.097, 15.054], [5.503, 4.16, 13.765], [5.591, 6.873, 17.989], [0.529, 9.588, 16.601], [0.413, 8.863, 11.676], [10.204, 6.981, 14.481], [8.156, 1.166, 17.87], [5.735, 1.937, 14.784], [7.421, 2.135, 10.683], [8.441, 0.491, 12.595], [10.057, 3.196, 16.35], [3.834, 7.938, 16.133], [8.283, 9.815, 14.012], [2.507, 6.05, 18.229], [5.666, 5.714, 19.336], [1.218, 2.506, 16.43], [4.075, 0.028, 14.943]]}, "structure_after_r2SCAN": {"cell_angstrom": [10.5, 10.5, 30.0], "elements": "O O Si O Si Si Si O O O O Si O O O O O O O Si O Si O Si O Si Si O O Si O Si O O O O O Si O O Si O Si Si O O Si O O O O Si Si O O O Si O Si O O O O O O O O Si O Si Si O O O O O Hf O O Hf Hf Hf O O Hf O O O O O Hf O O Hf Hf Hf Hf O O O O O Hf O Hf O O O Hf O O O O O O O Hf Hf Hf Hf Hf O Hf Hf O O O O O O Hf O O Hf O O O Hf O O Hf O O O O O O Po O O O O Po Po Ga O Po O O O O Ga O Ga Ga O", "tags": "1010111001001001011010101001001001000011101110100000010011100111011000101121211111112112222112121211112112212112222211111121211111112111122111111111111111111111111111", "positions_angstrom": [[3.503, 1.285, 10.242], [4.858, 1.587, 7.882], [3.431, 8.002, 10.212], [4.294, 5.002, 6.96], [0.373, 3.483, 11.821], [2.964, 1.836, 11.67], [3.536, 4.686, 17.825], [9.667, 4.363, 6.364], [8.791, 8.791, 8.508], [1.427, 2.296, 11.549], [9.619, 6.216, 8.028], [8.195, 3.984, 6.985], [3.962, 3.034, 12.058], [8.882, 0.385, 5.413], [7.023, 5.058, 6.629], [9.8, 3.397, 10.625], [2.601, 3.229, 6.149], [4.635, 7.354, 13.788], [5.201, 5.241, 11.282], [2.325, 1.642, 6.249], [2.182, 9.011, 10.388], [7.65, 1.052, 6.259], [7.011, 8.088, 15.754], [9.894, 7.629, 8.764], [6.571, 9.027, 13.018], [5.708, 5.776, 7.217], [1.197, 8.036, 6.488], [7.926, 4.91, 15.482], [0.794, 8.129, 8.086], [0.125, 5.529, 6.934], [6.869, 10.073, 10.712], [8.999, 10.402, 8.514], [2.305, 1.253, 7.852], [3.215, 5.304, 13.065], [0.942, 1.291, 5.507], [7.701, 0.554, 7.811], [5.988, 5.991, 8.805], [3.509, 1.893, 8.759], [9.783, 8.668, 13.495], [6.848, 7.346, 10.909], [4.586, 4.441, 12.544], [0.524, 9.231, 5.636], [6.225, 8.757, 11.454], [2.823, 0.659, 14.445], [1.132, 4.884, 11.582], [8.339, 3.732, 8.582], [2.138, 6.026, 12.004], [3.242, 3.494, 8.769], [4.696, 9.592, 7.325], [5.389, 7.23, 6.555], [7.774, 2.646, 6.206], [4.857, 0.524, 6.624], [4.173, 8.086, 7.233], [1.36, 7.339, 12.601], [3.883, 7.493, 8.727], [3.593, 0.827, 5.64], [8.288, 3.514, 10.15], [10.373, 6.153, 19.558], [6.378, 5.89, 10.38], [1.544, 5.079, 7.594], [6.196, 0.616, 5.726], [10.127, 3.364, 13.239], [9.267, 10.088, 15.814], [10.098, 7.54, 10.382], [0.556, 6.672, 5.868], [9.239, 0.378, 10.042], [2.98, 6.55, 10.77], [10.387, 0.167, 5.993], [2.803, 8.039, 6.372], [2.924, 4.26, 7.364], [7.995, 0.678, 11.1], [10.269, 0.291, 7.604], [5.273, 2.796, 21.336], [8.775, 1.086, 21.815], [6.374, 4.528, 22.765], [1.644, 10.113, 14.805], [2.099, 6.274, 23.742], [5.265, 6.208, 21.133], [4.748, 4.426, 18.908], [1.911, 6.465, 20.011], [9.435, 8.186, 19.797], [7.908, 6.6, 16.745], [7.624, 4.882, 10.704], [8.763, 7.911, 21.747], [9.784, 1.026, 23.52], [2.511, 9.327, 18.046], [2.439, 4.528, 20.42], [6.372, 1.028, 22.773], [8.57, 2.776, 23.867], [3.428, 8.026, 23.704], [7.262, 6.28, 22.147], [8.332, 8.186, 18.086], [1.568, 6.69, 15.04], [2.099, 9.772, 23.746], [4.358, 8.077, 21.886], [7.262, 2.777, 22.148], [1.944, 2.612, 19.882], [8.568, 6.27, 23.862], [2.475, 3.382, 17.922], [10.456, 3.074, 19.421], [6.913, 10.548, 15.143], [6.226, 2.519, 16.66], [9.786, 4.526, 23.507], [8.14, 9.852, 20.216], [8.359, 3.076, 16.688], [3.424, 1.024, 23.693], [0.347, 2.768, 22.804], [7.965, 2.49, 14.68], [7.262, 9.778, 22.15], [5.362, 9.777, 21.268], [2.88, 6.418, 21.9], [8.567, 9.772, 23.873], [0.346, 6.274, 22.806], [0.346, 9.772, 22.815], [6.371, 8.028, 22.774], [1.059, 4.521, 24.58], [4.199, 4.448, 21.814], [4.342, 1.015, 21.823], [4.383, 8.379, 18.032], [9.098, 4.533, 19.729], [7.634, 9.916, 17.17], [8.137, 4.708, 17.952], [9.784, 8.026, 23.516], [3.435, 6.37, 15.047], [3.426, 4.528, 23.692], [3.546, 8.035, 19.958], [3.281, 1.028, 19.948], [2.88, 9.75, 21.869], [0.763, 0.991, 20.478], [10.369, 9.777, 18.866], [5.426, 8.845, 14.769], [7.592, 6.077, 20.111], [1.058, 1.026, 24.589], [9.299, 1.15, 19.787], [0.915, 8.206, 20.525], [9.629, 7.112, 16.108], [9.413, 6.023, 13.322], [2.098, 2.773, 23.74], [1.058, 8.02, 24.587], [5.712, 9.759, 17.668], [1.909, 9.888, 19.905], [1.111, 0.998, 17.375], [8.825, 4.619, 21.774], [2.843, 2.674, 21.878], [3.939, 4.867, 16.275], [7.946, 2.793, 20.191], [4.663, 8.681, 11.023], [8.308, 4.402, 13.521], [2.968, 0.689, 12.801], [2.557, 2.136, 15.06], [5.612, 4.175, 13.734], [5.851, 6.919, 17.983], [0.75, 9.657, 16.661], [0.481, 8.897, 11.631], [10.377, 7.073, 14.446], [8.392, 1.226, 17.877], [5.939, 1.992, 14.817], [7.492, 2.205, 10.726], [8.559, 0.544, 12.584], [10.258, 3.233, 16.342], [4.029, 7.979, 16.134], [8.471, 9.925, 14.058], [2.802, 6.118, 18.238], [5.926, 5.753, 19.333], [1.43, 2.564, 16.459], [4.288, 0.097, 14.901]]}, "run_times": ["melt and quench of 2 cells with the learned potential PET-MAD, 64 runs (166 atoms): 2,006 to 6,921 s each on 4 vCPUs (AMD EPYC, Intel Xeon).", "r²SCAN relaxation, 128 runs (166 atoms): 451 to 1,874 s each on 16 vCPUs (AMD EPYC, Intel Xeon).", "HSE06 single point, 4 runs (166 atoms): 658 to 1,834 s each on 16 vCPUs (AMD EPYC, Intel Xeon)."]}